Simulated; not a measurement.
{"formula": "HfNI", "space_group": "R-3m", "property": "band gap", "method": {"name": "HSE06, without phonons or spin–orbit coupling, but for the values that name the coupling", "program": "dft", "known_error": "In our tests on 150 semiconductors to which it gave 1 to 4 eV, HSE06 missed the measured gap by 0.3 eV on average, and was up to about 1 eV too narrow in ionic ones."}, "notes": ["HSE06's band edges were sought on its k-mesh, at points where the ground state's bands lie at or near their edges, and where its own levels pointed to a narrower gap. So a place that symmetry doesn't fix is usually taken from those bands, and is only rough.", "The change that spin–orbit coupling makes to the gap is from HSE06 made self-consistent with it.", "In our tests on 16 gaps under 4 eV, HSE06 with the coupling was 0.2 eV narrower than measured on average, and it can be 1 eV narrower in an ionic crystal.", "Coordinates of k are in the reciprocal axes of the conventional cell.", "The remaining notes are on the crystal's structure and ground state.", "A real form can lie above another if it is made at high pressure or temperature. DFT can also misrank two forms, as r²SCAN puts rutile above anatase, and hcp Co above bcc."], "caution": "The crystal's structure or ground state is in some doubt; see the notes after the results.", "structure": {"cell": {"a": 3.688, "c": 31.475}, "sites": [["Hf", "6c", 0, 0, 0.2068], ["N", "6c", 0, 0, 0.1392], ["I", "6c", 0, 0, 0.3901]], "relaxed_in": "r²SCAN+rVV10", "starting_structure": "a calculated one from the Materials Project"}, "values": {"band_gap_eV": 1.75, "gap_type": "indirect", "valence_top_at": "zone-boundary point k = (0, 0, 1.5)", "conduction_bottom_at": "near k = (0.33, 0.32, 0.34)", "least_direct_gap_eV": 2.99, "least_direct_gap_at": "Γ", "band_gap_with_spin_orbit_eV": 1.32, "least_direct_gap_with_spin_orbit_eV": 2.54}, "ground_state": {"method": "r²SCAN+rVV10", "program": "dft", "energy_above_hull_meV_per_atom": 40, "band_gap_eV": 1.21, "band_gap_with_spin_orbit_eV": 0.81, "magnetic_order": "none"}, "notes_on_the_results": {"notes": ["The remaining notes are on the crystal's structure and ground state.", "The crystal lies 40 meV per atom above another structure of this formula, one built by analogy with a form of ZrNI, in space group Pmmn."]}, "run_times": {"this_property": ["HSE06 single point with band energies, 2 runs (6 atoms): 11 s (49 k-points, bands at 2 k-points) and 72 s (128 k-points, bands at 1 k-point) on 16 vCPUs.", "HSE06+SOC single point with band energies (6 atoms, 49 k-points, bands at 2 k-points): 85 s on 16 vCPUs (AMD EPYC).", "Together these used 45 vCPU-minutes."]}}